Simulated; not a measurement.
{"formula": "Na2In2GeS6", "space_group": "Cc", "property": "relaxed structure and ground state", "method": {"name": "RPBE", "program": "dft", "in_general": "The crystal is relaxed with density functional theory in a plane-wave PAW code, using RPBE, a GGA functional, with spin. DFT starts from a learned potential's guess (PET-MAD or PET-OMat) where that lies near the starting structure, and from the starting structure too where the guess goes far. A few collinear magnetic orders are tried wherever a moment survives, and the relaxation keeps the starting symmetry unless such an order lowers it. All this is at 0 K, for perfectly ordered crystals, without zero-point energy, spin–orbit coupling, a Hubbard U or long-range dispersion forces."}, "values": {"volume_Å3_per_atom": 28.38, "density_g_per_cm3": 2.88, "formation_energy_eV_per_atom": -0.742, "band_gap_eV": 2.25, "least_direct_gap_eV": 2.25, "magnetic_order": "none"}, "structure": {"cell": {"a": 12.489, "b": 8.23, "c": 12.771, "beta": 107.96}, "sites": [["Na", "4a", 0, 0.0731, 0], ["Na", "4a", 0.2227, 0.2895, 0.68], ["In", "4a", 0.0425, 0.4151, 0.3189], ["In", "4a", 0.3671, 0.052, 0.0184], ["Ge", "4a", 0.298, 0.2114, 0.2613], ["S", "4a", 0.0243, 0.2821, 0.4887], ["S", "4a", 0.2276, 0.0013, 0.8276], ["S", "4a", 0.2272, 0.2212, 0.0779], ["S", "4a", 0.2507, 0.4439, 0.3329], ["S", "4a", 0.4245, 0.1972, 0.6365], ["S", "4a", 0.4875, 0.2153, 0.3129]], "relaxed_in": "RPBE", "starting_structure": "a measured one from the Crystallography Open Database", "before_relaxation": {"space_group": "Cc", "cell": {"a": 12.165, "b": 7.821, "c": 12.236, "beta": 108.66}, "sites": [["Na", "4a", 0, 0.0716, 0], ["Na", "4a", 0.2191, 0.316, 0.6571], ["In", "4a", 0.0347, 0.4207, 0.3075], ["In", "4a", 0.3517, 0.0651, 0.0025], ["Ge", "4a", 0.2895, 0.2224, 0.2519], ["S", "4a", 0.0154, 0.2778, 0.4767], ["S", "4a", 0.2127, 0.0024, 0.807], ["S", "4a", 0.2176, 0.2513, 0.0634], ["S", "4a", 0.2451, 0.4546, 0.3344], ["S", "4a", 0.4148, 0.1922, 0.6213], ["S", "4a", 0.4804, 0.2276, 0.3013]]}}, "measured": ["Measured at an unlisted temperature: a = 12.165 Å, b = 7.821 Å, c = 12.236 Å and β = 108.66° (Yohannan and Vidyasagar, Journal of Solid State Chemistry, 2016; COD 1561503). The relaxed volume is 13.2% larger. In the measured cell, the relaxed fractional coordinates put every atom within 0.27 Å of its measured place."], "notes_on_the_results": {"notes": ["Relaxed Na₂In₂GeS₆: space group Cc, 22 atoms in the primitive cell, 28.38 Å³ per atom, 2.88 g/cm³", "Neighbours: Na1 has 5 S at 2.92 to 3.19 Å [distorted NaS₅ trigonal bipyramid]. Na2 has 4 S (1 at 2.85, 2 at 2.89 and 1 at 3.02 Å) [NaS₄, with angles of 94 to 119°]. In1 and In2 have 4 S at 2.50 to 2.56 Å [InS₄ tetrahedron, angles 93 to 117°]. Ge has 4 S (2 at 2.24, 1 at 2.25 and 1 at 2.28 Å) [GeS₄ tetrahedron, angles 104 to 114°]. S1 and S5 have 2 In at 2.50 to 2.52 Å (100 to 103° apart) and 2 Na at 2.85 to 2.95 Å. S2, S3 and S6 have 1 Ge at 2.24 to 2.25 Å, 1 In at 2.53 to 2.56 Å (Ge–S–In 102 to 105°) and 1 Na at 2.92 to 3.02 Å. S4 has 1 Ge at 2.28 Å, 1 In at 2.56 Å (Ge–S–In 106°) and 2 Na at 2.89 and 3.19 Å. The shortest In–Ge distance is 3.71 Å, Na–Ge 3.75 Å and In–In 3.85 Å.", "DFT ends in this structure both from the starting structure and from a learned potential's guess.", "Formation energy: −0.742 eV per atom, from bcc Na (space group Im-3m), tetragonal In (space group I4/mmm), Ge (space group Fd-3m) and orthorhombic S₈ (space group Fddd).", "Magnetism: no moments survive from a start with parallel spins.", "Band gap (RPBE): 2.25 eV, direct, at Γ."]}, "run_times": {"this_calculation": ["The learned potential PET-MAD, first guess at the structure, which DFT may not use (22 atoms): 15 s on 4 vCPUs (AMD EPYC).", "RPBE single point, 2 runs (22 atoms, 24 k-points, spin-polarised): 33 to 35 s each on 4 vCPUs (AMD EPYC).", "RPBE single point (22 atoms, 75 k-points): 9 s on 16 vCPUs (AMD EPYC).", "RPBE relaxation (22 atoms, 24 k-points, 8 steps): 40 s on 16 vCPUs (AMD EPYC).", "RPBE relaxation (22 atoms, 15 k-points, 6 steps): 33 s on 4 vCPUs (AMD EPYC).", "RPBE single point with band energies (22 atoms, 18 k-points, bands at 50 k-points): 19 s on 16 vCPUs (Intel Xeon).", "RPBE single point with band energies (22 atoms, 18 k-points, bands at 5 k-points): 19 s on 4 vCPUs (AMD EPYC).", "Together these used 27 vCPU-minutes."]}}